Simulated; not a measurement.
{"formula": "EuTaO4", "space_group": "C2/c", "property": "effective masses", "method": {"name": "r²SCAN without spin–orbit coupling or phonons, as the bare bands' conductivity masses, averaged over each edge's carriers at 300 K", "program": "The DFT code and BoltzTraP2 26.3.1", "known_error": "We have no test on magnets or on bands as narrow as its electrons' and holes', whose masses depend strongly on the functional, and whose real carriers often hop as small polarons."}, "notes": ["A carrier's mass is the harmonic mean over directions.", "The distance to the next band is the least at one k-point, among the states within 0.1 eV of the edge.", "A density-of-states mass is that of one band with both spins which would hold as many carriers.", "Spin–orbit coupling on its heavy atoms can change the masses markedly.", "The moments are held in their order, which a real crystal may have lost at 300 K. Another order, even of nearly the same energy, can halve or double a heavy mass.", "Coordinates of k are in the reciprocal axes of the conventional cell.", "The remaining notes are on the crystal's structure and ground state.", "r²SCAN puts Eu's filled 4f levels too high, which narrows the gap of a compound of divalent Eu or closes it, and its volume can be 5% too small. It also binds trivalent Eu too weakly, by about 0.6 eV for each Eu atom beyond its usual error, in our test against measurement.", "Beside the open 4f shell of trivalent Ce, Eu or Yb, the gap in r²SCAN usually opens at the 4f levels, and was 4 to 8 times too narrow in our tests on five oxides.", "r²SCAN can choose the wrong magnetic order, or give one to a crystal that really has none."], "caution": "Some of these results are doubtful; see the notes after them.", "values": {"electron_mass_mₑ": 16, "electron_masses_by_direction_mₑ": {"at 12° from c": 9.1, "along b": 23, "at 12° from the normal to the bc plane": 27}, "electron_density_of_states_mass_mₑ": 6.8, "effective_density_of_conduction_states_at_300_K_per_cm3": 4.4e+20, "conduction_bottom_at": "zone-boundary point k = (0, 1, 0)", "distance_to_the_next_conduction_band_of_its_spin_eV": 0.0, "distance_to_the_conduction_bottom_of_the_other_spin_eV": 3.59, "hole_mass_mₑ": 3.2, "hole_masses_by_direction_mₑ": {"normal to the bc plane": 1.8, "along c": 3.7, "along b": 8.5}, "hole_density_of_states_mass_mₑ": 2.1, "effective_density_of_valence_states_at_300_K_per_cm3": 7.6e+19, "valence_top_at": "Γ", "distance_to_the_next_valence_band_of_its_spin_eV": 0.03, "distance_to_the_valence_top_of_the_other_spin_eV": 0.4}, "structure": {"cell": {"a": 7.081, "b": 11.075, "c": 5.104, "beta": 130.32}, "sites": [["Eu", "4e", 0, 0.131, 0.25], ["Ta", "4e", 0, 0.6011, 0.25], ["O", "8f", 0.1551, 0.2904, 0.6639], ["O", "8f", 0.2373, 0.4695, 0.2049]], "relaxed_in": "r²SCAN", "starting_structure": "a calculated one from the Materials Project"}, "ground_state": {"method": "r²SCAN", "program": "dft", "energy_above_hull_meV_per_atom": 0, "magnetic_order": "ferromagnetic", "kind_of_order_is_decided_in_this_method": false}, "notes_on_the_results": {"notes": ["The gap of these bands, 0.58 eV, is well under HSE06's, 3.39, so their edges may be other states than the real ones, or have other shapes.", "The remaining notes are on the crystal's structure and ground state.", "Its Eu has a moment of about 6 μB, which marks it as trivalent, or nearly so. The real trivalent ion has no moment in its ground state, since its orbital moment, which is left out here, cancels its spin. r²SCAN also puts its one empty majority-spin 4f level at or just above the Fermi level, which closes any real gap or makes it far too narrow.", "The magnetic order is undecided, since the lowest states are too close to rank with confidence.", "The gap depends on the order: in r²SCAN and on the same k-points, another state, with opposed spins and no net moment, has a gap that is 0.23 eV wider."]}, "run_times": {"this_property": ["r²SCAN single point with band energies, 5 runs (12 atoms, 288 k-points, spin-polarised): from 17 s (bands at 109 k-points) to 24 s (bands at 320 k-points) on 16 vCPUs (AMD EPYC), summing to 1.7 min.", "BoltzTraP2, band interpolation and Boltzmann transport (12 atoms, 9 bands, 523 irreducible k-points): 10 s on 4 vCPUs (Intel Xeon).", "Together these used 28 vCPU-minutes."]}}